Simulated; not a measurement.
{"formula": "Ac6MnSi2S14", "space_group": "P3", "property": "band gap", "method": {"name": "HSE06, without phonons or spin–orbit coupling, but for the values that name the coupling", "program": "dft", "known_error": "In our tests on eight chalcogenides of divalent manganese, HSE06 missed the measured gap by 0.3 eV on average, and was about 1 eV too narrow in the one oxide."}, "notes": ["The least direct gap is taken within one spin.", "Excitations within a partly filled d shell can absorb light far below this gap.", "That is with the moments along c, and is only an estimate, since a magnet's band edges may be other states in the two methods.", "The remaining notes are on the crystal's structure and ground state.", "r²SCAN+rVV10 can choose the wrong magnetic order, or give one to a crystal that really has none."], "caution": "The crystal's structure or ground state is in some doubt; see the notes after the results.", "structure": {"cell": {"a": 10.674, "c": 5.841}, "sites": [["Mn", "1a", 0, 0, -0.0022], ["Ac", "3d", 0.1192, 0.3575, 0.2473], ["Ac", "3d", 0.3577, 0.2369, 0.7373], ["Si", "1b", "1/3", "2/3", 0.666], ["Si", "1c", "2/3", "1/3", 0.1553], ["S", "1b", "1/3", "2/3", 0.0251], ["S", "1c", "2/3", "1/3", 0.5152], ["S", "3d", 0.0798, 0.2397, 0.7624], ["S", "3d", 0.1221, 0.5955, 0.531], ["S", "3d", 0.2395, 0.1619, 0.2377], ["S", "3d", 0.5273, 0.1214, 0.0229]], "relaxed_in": "r²SCAN+rVV10", "starting_structure": "a guess, made by putting other elements into another crystal's structure, and relaxing or resizing it with learned potentials"}, "values": {"band_gap_eV": 2.71, "gap_type": "indirect", "valence_top_at": "M", "conduction_bottom_at": "K", "least_direct_gap_eV": 2.76, "least_direct_gap_at": "M", "band_gap_with_spin_orbit_eV": 2.72}, "ground_state": {"method": "r²SCAN+rVV10", "program": "dft", "energy_above_hull_meV_per_atom": 0, "band_gap_eV": 1.92, "band_gap_with_spin_orbit_eV": 1.94, "magnetic_order": "ferromagnetic", "kind_of_order_is_decided_in_this_method": false}, "notes_on_the_results": {"notes": ["At their nearest, the two edges' k-points lie 0.20 Å⁻¹ apart.", "Both edges belong to the majority spin.", "The gap with spin–orbit coupling is HSE06's, plus the 0.01 eV that the coupling adds to the gap in r²SCAN+rVV10 on this structure.", "The remaining notes are on the crystal's structure and ground state.", "The magnetic order is undecided, since the lowest states are too close to rank with confidence."]}, "run_times": {"this_property": ["HSE06 single point with band energies (23 atoms, 9 k-points, bands at 4 k-points, spin-polarised): 1.9 min on 32 vCPUs (Intel Xeon)."]}}